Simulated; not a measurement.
{"series": "Cu(C2H5)* → Cu* + C2H5*, on the clean faces of conductors", "what_changes": "the face", "about": "These values are gathered from the members' own records, and the series may have further members that aren't given here. A pair of members is compared in the methods that have both. The methods disagree on it if two put it in opposite orders, each by more than any stated margin, and it's otherwise too close to tell if one is within that margin. Signs are counted likewise. A percentage is null where the mean size is within the margin. Agreement between methods doesn't show that they're right.", "quantities": [{"quantity": "the reaction's energy, in eV", "methods_and_checks": ["Plane-wave PAW DFT. rev-vdW-DF2 made the structures and vibrations, from starts that learned potentials proposed, and r²SCAN+rVV10, optB88-vdW and RPBE are single points on those structures. optB88-vdW is close kin to rev-vdW-DF2, so their agreement shows little, and RPBE has no dispersion, so it binds large fragments too weakly. A star marks what is adsorbed. Each fragment is alone in its cell on a clean face, where a film that grows is crowded and rough. Energies are electronic, with no zero-point energy unless they say so. Against 9 binding energies of H, O and small molecules on Ru, Rh and Ir, derived from measurements, the mean absolute error was 0.33 eV (29% of the mean size) in rev-vdW-DF2, 0.49 (43%) in r²SCAN+rVV10, 0.33 (29%) in optB88-vdW and 0.29 (25%) in RPBE. In rev-vdW-DF2, all of them were too strong. RPBE's error is mostly that of NH₃ and two alkanes, which it binds too weakly or not at all. In rev-vdW-DF2, 7 differences between them of over 0.2 eV (0.61 on average) were 25% off, and 100% had the right sign. So rev-vdW-DF2 missed our pass mark (0.2 eV and 25%, with differences under 50% off and 85% right in sign). Trends between faces are barely tested. No measured case had a halogen, a precursor or a large ligand, or was on Mo or a compound. In all 26 whole reactions that were checked against tabulated enthalpies (of metal halides, carbonyls and RuO₄), all four methods put the way from the gaseous precursor to the film too far uphill, by a mean 1.6 to 1.9 eV a molecule (47% to 57% of the mean size). Their spread doesn't show this error, and how it's shared among the steps is unknown."], "members": [{"member": "Cu(111)", "rev-vdW-DF2": 0.34, "r²SCAN+rVV10": 0.27, "optB88-vdW": 0.36, "RPBE": 0.61}, {"member": "η₂-CuAl(001)", "rev-vdW-DF2": 0.04, "r²SCAN+rVV10": 0.29, "optB88-vdW": -0.05, "RPBE": 0.0}, {"member": "θ-CuAl₂(001)", "note": "Cu* moves distant atoms of the slab by up to 0.63 Å, so its energy may include a change of the face itself.", "rev-vdW-DF2": -0.15, "r²SCAN+rVV10": -0.23, "optB88-vdW": -0.23, "RPBE": -0.01}, {"member": "θ-CuAl₂(101)", "rev-vdW-DF2": -0.26, "r²SCAN+rVV10": -0.23, "optB88-vdW": -0.29, "RPBE": -0.36}], "agreement": {"margin": 0.05, "all methods but RPBE": {"on_each_member's_sign": {"agree": 3, "disagree": 0, "too_close_to_tell": 1}, "on_each_pair's_order": {"agree": 4, "disagree": 0, "too_close_to_tell": 2}}, "all methods": {"on_each_member's_sign": {"agree": 2, "disagree": 0, "too_close_to_tell": 2}, "on_each_pair's_order": {"agree": 3, "disagree": 0, "too_close_to_tell": 3}}, "r²SCAN+rVV10 against rev-vdW-DF2": {"on_each_member's_sign": {"agree": 3, "disagree": 0, "too_close_to_tell": 1}, "on_each_pair's_order": {"agree": 4, "disagree": 0, "too_close_to_tell": 2}, "mean_difference": 0.0325, "mean_absolute_difference_as_percent_of_the_mean_size": 54.4, "mean_absolute_difference_in_changes_between_members_as_percent_of_their_mean_size": 54.8}, "optB88-vdW against rev-vdW-DF2": {"on_each_member's_sign": {"agree": 3, "disagree": 0, "too_close_to_tell": 1}, "on_each_pair's_order": {"agree": 6, "disagree": 0}, "mean_difference": -0.045, "mean_absolute_difference_as_percent_of_the_mean_size": 27.8, "mean_absolute_difference_in_changes_between_members_as_percent_of_their_mean_size": 19.1}, "RPBE against rev-vdW-DF2": {"on_each_member's_sign": {"agree": 2, "disagree": 0, "too_close_to_tell": 2}, "on_each_pair's_order": {"agree": 5, "disagree": 0, "too_close_to_tell": 1}, "mean_difference": 0.0675, "mean_absolute_difference_as_percent_of_the_mean_size": 69.6, "mean_absolute_difference_in_changes_between_members_as_percent_of_their_mean_size": 64.8}}}, {"quantity": "the barrier, as the rise from the reactants to the highest of them, the top and the products, in eV", "methods_and_checks": ["Plane-wave PAW DFT. rev-vdW-DF2 made the structures and vibrations, from starts that learned potentials proposed, and r²SCAN+rVV10, optB88-vdW and RPBE are single points on those structures. optB88-vdW is close kin to rev-vdW-DF2, so their agreement shows little, and RPBE has no dispersion, so it binds large fragments too weakly. A star marks what is adsorbed. Each fragment is alone in its cell on a clean face, where a film that grows is crowded and rough. Energies are electronic, with no zero-point energy unless they say so. Against 15 barriers of small molecules on Ru, Rh, Ir and NiAl, derived from measurements (three are those of functionals that match molecular beams, one of them RPBE), the mean absolute error was 0.41 eV (46% of the mean size) in rev-vdW-DF2, 0.50 (55%) in r²SCAN+rVV10, 0.35 (39%) in optB88-vdW and 0.16 (18%) in RPBE. On average rev-vdW-DF2 put the 7 from the gas 0.56 eV (77%) too low, the 5 splittings on the surface 0.29 eV (31%) too low and the 3 recombinations 0.28 eV (22%) too high. In rev-vdW-DF2, 29 differences between them of over 0.2 eV (0.87 on average) were 58% off, and 86% had the right sign. So rev-vdW-DF2 missed our pass mark (0.2 eV and 25%, with differences under 50% off and 85% right in sign). RPBE met it. Trends between faces are barely tested. No measured case had a halogen, a precursor or a large ligand, or was on Mo or a silicide. In all 26 whole reactions that were checked against tabulated enthalpies (of metal halides, carbonyls and RuO₄), all four methods put the way from the gaseous precursor to the film too far uphill, by a mean 1.6 to 1.9 eV a molecule (47% to 57% of the mean size). Their spread doesn't show this error, and how it's shared among the steps is unknown."], "members": [{"member": "Cu(111)", "rev-vdW-DF2": 0.53, "r²SCAN+rVV10": 0.51, "optB88-vdW": 0.52, "RPBE": 0.77}, {"member": "η₂-CuAl(001)", "rev-vdW-DF2": 0.61, "r²SCAN+rVV10": 0.78, "optB88-vdW": 0.56, "RPBE": 0.54}, {"member": "θ-CuAl₂(001)", "note": "Cu* moves distant atoms of the slab by up to 0.63 Å, so its energy may include a change of the face itself.", "rev-vdW-DF2": 0.36, "r²SCAN+rVV10": 0.47, "optB88-vdW": 0.29, "RPBE": 0.42}, {"member": "θ-CuAl₂(101)", "rev-vdW-DF2": 0.02, "r²SCAN+rVV10": 0.06, "optB88-vdW": 0.0, "RPBE": 0.0}], "agreement": {"margin": 0.05, "all methods but RPBE": {"on_each_member's_sign": {"agree": 3, "disagree": 0, "too_close_to_tell": 1}, "on_each_pair's_order": {"agree": 4, "disagree": 0, "too_close_to_tell": 2}}, "all methods": {"on_each_member's_sign": {"agree": 3, "disagree": 0, "too_close_to_tell": 1}, "on_each_pair's_order": {"agree": 4, "disagree": 1, "too_close_to_tell": 1}}, "r²SCAN+rVV10 against rev-vdW-DF2": {"on_each_member's_sign": {"agree": 3, "disagree": 0, "too_close_to_tell": 1}, "on_each_pair's_order": {"agree": 5, "disagree": 0, "too_close_to_tell": 1}, "mean_difference": 0.075, "mean_absolute_difference_as_percent_of_the_mean_size": 22.4, "mean_absolute_difference_in_changes_between_members_as_percent_of_their_mean_size": 33.0}, "optB88-vdW against rev-vdW-DF2": {"on_each_member's_sign": {"agree": 3, "disagree": 0, "too_close_to_tell": 1}, "on_each_pair's_order": {"agree": 5, "disagree": 0, "too_close_to_tell": 1}, "mean_difference": -0.0375, "mean_absolute_difference_as_percent_of_the_mean_size": 9.9, "mean_absolute_difference_in_changes_between_members_as_percent_of_their_mean_size": 10.8}, "RPBE against rev-vdW-DF2": {"on_each_member's_sign": {"agree": 3, "disagree": 0, "too_close_to_tell": 1}, "on_each_pair's_order": {"agree": 5, "disagree": 1}, "mean_difference": 0.0525, "mean_absolute_difference_as_percent_of_the_mean_size": 25.7, "mean_absolute_difference_in_changes_between_members_as_percent_of_their_mean_size": 52.1}}}]}